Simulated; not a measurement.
{"formula": "SrMn2F6", "space_group": "C2/m", "property": "band gap and magnetic moments under pressure", "method": {"name": "r²SCAN+U (U = 1.7 eV on Mn), from cells of slightly less and more volume with the shape and atoms relaxed, at 0 K", "program": "dft", "known_error": "In our tests of r²SCAN on nine mostly stiff crystals without moments, the gap's dE/d ln V was on average 1.0 eV from the measured one and its dE/dP 7 meV per GPa, though a soft crystal's error per GPa can be many times that, and those tests say nothing of a magnet's slopes."}, "notes": ["The remaining notes are on the crystal's structure and ground state.", "In our tests on five chlorides and bromides, the gap in r²SCAN with a U was up to 1.5 eV too narrow. We have tested no fluoride, whose gap may be several eV too narrow.", "r²SCAN+U can choose the wrong magnetic order, or give one to a crystal that really has none."], "caution": "Some of these results are doubtful; see the notes after them.", "values": {"gap_slope_with_pressure_meV_per_GPa": 1.7, "gap_slope_with_log_volume_eV": -0.09, "least_direct_gap_slope_with_log_volume_eV": 0.32, "log_moment_slope_with_log_volume": 0.01, "hydrostatic_bulk_modulus_GPa": 51.4}, "structure": {"cell": {"a": 10.799, "b": 4.085, "c": 7.48, "beta": 120.36}, "sites": [["Sr", "2a", 0, 0, 0], ["Mn", "4i", 0.1753, 0, 0.6046], ["F", "4i", 0.0174, 0, 0.6877], ["F", "4i", 0.2692, 0, 0.3973], ["F", "4i", 0.351, 0, 0.8973]], "relaxed_in": "r²SCAN+U (U = 1.7 eV on Mn)", "starting_structure": "a calculated one from the Alexandria database"}, "ground_state": {"method": "r²SCAN+U", "program": "dft", "energy_above_hull_meV_per_atom": 39, "band_gap_eV": 3.69, "magnetic_order": "antiferromagnetic"}, "notes_on_the_results": {"notes": ["With 2% less and more volume (steps of 0.02 in ln V), and the shape and atoms relaxed, in the same magnetic order, the pressure changes by +1.05 and −1.00 GPa, which is a bulk modulus of 51.4 GPa. Each 1% of volume changes a by 0.26%, b by 0.29% and c by 0.37%, and the angles too.", "The r²SCAN+U gap changes by +2 meV when squeezed and by −1 meV when stretched, so dE/d ln V is −0.09 eV and dE/dP is 1.7 meV per GPa.", "The least direct gap changes by −7 meV when squeezed and by +6 meV when stretched, so its dE/d ln V is 0.32 eV and its dE/dP is −6.2 meV per GPa.", "The integral of the spin density's size, which is 1.10 μB per atom, changes by −0.03% when squeezed and by +0.03% when stretched, so d ln m/d ln V is 0.01.", "A slope of under 1 eV in the volume is within the method's error, so even its sign is unsure."]}, "run_times": {"this_property": ["r²SCAN+U relaxation in a fixed cell, 9 runs (18 atoms, 144 k-points, spin-polarised): from 36 s to 79 s (both of those: 4 steps) on 16 vCPUs, summing to 8.8 min.", "r²SCAN+U single point with band energies, 3 runs (18 atoms, 144 k-points, bands at 68 k-points, spin-polarised): 43 to 49 s each on 16 vCPUs (Intel Xeon), summing to 2.2 min.", "Together these used 2.9 vCPU-hours."]}}